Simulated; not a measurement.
{"material": "ZrO2 with Lu on 6.25% of the cation sites and compensating vacancies on 1.56% of the O sites, as a (111) film at -2% biaxial strain", "series": ["ZrO2 with 2 X on cation sites and 1 anion vacancy, in a cell of 32 formula units, as a (111) film at -2% strain: the element X changes", "Fluorite oxides with 2 Lu on cation sites and 1 anion vacancy, in a cell of 32 formula units, as a (111) film at -2% strain: the host changes", "ZrO2 with 2 Lu on cation sites and 1 anion vacancy, in a cell of 32 formula units, as a (111) film: the strain changes"], "method": "Plane-wave PAW DFT in our DFT code, with static nuclei, in a neutral periodic cell of 32 formula units, Zr30Lu2O63. Structures were searched with the learned potential PET-MAD, which also proposed the steps, and relaxed on r²SCAN+rVV10's forces at the k-point (¼, ¼, ¼). Values in r²SCAN, PBEsol and LDA are each relaxed again in that functional, on its own lattice, and HSE06's are single points on the r²SCAN+rVV10 structures. Energies, gaps and charges are taken on four k-points that include Γ, after a search for lower electronic states, which also tries spin in the main method, and in the others if the gap is narrow. A gap is between the last filled and the first empty level there, a defect's included. The smooth cutoff is centred at 570 eV, or 510 eV in HSE06. The film is a bulk cell with no surfaces, whose plane is held at this strain from the same composition's stress-free polar phase (positive is tensile). It can stretch and shear out of that plane. The polar phase's long axis is a, its polar and spacer layers alternate along b, and its polar axis is c. Space groups are those of the pure oxides. The starting state was tested for a plateau by relaxing its atoms further, towards 0.001 eV/Å, and then its cell if they moved, and any fall of over 0.5 meV per formula unit was kept. The reversed states and any minimum on a route weren't tested so. The cations are in one fixed quasi-random arrangement. VASP 6.6.1 repeated the r²SCAN+rVV10 points at (¼, ¼, ¼) and 600 eV. Coordinations are Hoppe's effective ones, with their weighted bond lengths. The dopants' and vacancies' sites aren't searched again in the reversed state, so it can differ in energy. Uniform reversal is a climbing elastic band on which the rows of anions along c are held in step, as is the ions' net shift along a and b. The atoms are otherwise free. A barrier is its top over the starting state. That top wasn't tested for a second unstable direction, so a lower way may lie beside it. The polarisation is half the charge that a reversal moves along c, by Berry phases. Those phases, and the images' and the reversed state's energies, are at (¼, ¼, ¼). The steepest slope is the field along c at which the band's own path would run downhill throughout. Nothing is relaxed in a field, so it only estimates the intrinsic coercive field. Real films switch by nuclei and moving walls, at lower fields. The free path holds no atoms, and its barrier depends on the cell's size. It was searched with PET-MAD, on which its way between the saddles rests. The other methods have only the saddle that is highest in the main one.", "known_errors": ["The checks against measurements give mean differences, for r²SCAN+rVV10 unless another method is named. Our marks were set beforehand. A value's is in brackets, and changes between compositions or stresses have to be within 50% of their size, with 80% going the right way.", "The polarisation by the tetragonal route, against spontaneous ones inferred from Y-doped HfO2 films: 12% off on 3 values (mark 20%). This met our marks.", "That polarisation, against √3 times the remanent one of (111) HfO2 films with Ce, Y or Zr: 2.1 times as large on 5 values (mark 20%); the changes are 46% off; 2 of 2 go the right way. This missed our marks. A remanent value counts only the part of a film that is polar and switches.", "The steepest slope of a uniform reversal's energy against its polarisation, on the route where it's least, against the coercive fields along c of (111) HfO2 films with Ce, Y or Zr: 7.7 times as large on 5 values (mark 50%). This missed our marks. Films switch by nuclei and moving walls.", "Barriers have no measured values. Other dopants weren't checked, nor the effects of vacancies or strain.", "VASP's r²SCAN+rVV10 differs by 4% on 22 barriers (of 74 meV per formula unit on average).", "In undoped crystals, on 24 barriers (of 106 meV per formula unit on average), the differences from the RPA are 5% for r²SCAN+rVV10, 7% for r²SCAN, 5% for PBEsol, 9% for LDA and 12% for HSE06.", "The free path is searched twice, the second time harder, and the lower sound one is kept. ", "Our DFT code warns that the Berry phases' mesh is coarse, but 2×2×4 k-points changed 15 polarisations by 0.3% at most.", "Another quasi-random arrangement of the dopants changed 48 uniform barriers by 11% on average, and 37 meV per formula unit at most."], "doubts": ["Some of these results are doubtful; see the notes after them."], "starting_state": {"r²SCAN+rVV10": {"a_b_c_A": [5.225, 5.036, 5.083], "angles_deg": [88.4, 88.5, 88.6], "volume_per_cation_site_A3": 33.4, "by_element": {"Lu": {"coordination": 6.4, "bond_A": 2.204, "bader_charge_e": 2.2}, "Zr": {"coordination": 6.7, "bond_A": 2.13, "bader_charge_e": 2.68}, "O": {"coordination": 3.4, "bond_A": 2.133, "bader_charge_e": -1.35}}, "mean_anion_shifts_from_fluorite_A": {"tetragonal_along_a": 0.337, "polar_along_c": 0.282, "antipolar_along_c": 0.274}, "mean_stress_in_the_plane_GPa": -7.7}, "gap_eV": {"r²SCAN+rVV10": 3.69, "HSE06": 4.81}}, "uniform_reversal": {"by the tetragonal structure": {"motion": "The threefold oxygens go back through their fluorite sites, and the same layers end polar.", "barrier_meV_per_formula_unit": {"r²SCAN+rVV10": 25.4, "r²SCAN": 25.2, "PBEsol": 24.7, "LDA": 19.8, "HSE06": 23.3, "r²SCAN+rVV10 in VASP": 25.4}, "polarisation_uC_per_cm2": {"r²SCAN+rVV10": 51.7, "r²SCAN": 50.0, "PBEsol": 52.2, "LDA": 53.0}, "steepest_slope_as_a_field_there_and_back_MV_per_cm": {"r²SCAN+rVV10": [7.5, 6.6], "r²SCAN": [6.5, 5.8], "PBEsol": [7.2, 6.4], "LDA": [10.3, 9.3]}, "reversed_state's_energy_meV_per_formula_unit": {"r²SCAN+rVV10": 8.5, "r²SCAN": 8.6, "PBEsol": 8.0, "LDA": 6.9}, "r²SCAN+rVV10": {"tetragonal_minimum": "yes", "note": "A structure on the way lies below both polar states, so they're only metastable against it.", "polarisation_normal_to_the_film_uC_per_cm2": 30.8, "anions'_mean_travel_against_the_cations_A": 0.554, "effective_charge_of_an_anion_over_that_travel_e": -1.98, "images": {"charge_switched_uC_per_cm2": [0.0, 6.7, 14.0, 22.7, 30.8, 40.6, 51.6, 62.5, 72.9, 82.3, 89.5, 96.6, 103.4], "energy_meV_per_formula_unit": [0.0, 4.6, 13.7, 19.0, 14.3, 1.5, -7.0, 2.4, 18.3, 25.5, 21.6, 13.2, 8.5], "largest_force_left_eV_per_A": 0.06}}, "top": {"r²SCAN+rVV10": {"a_b_c_A": [5.228, 5.066, 5.081], "angles_deg": [88.0, 88.5, 88.3], "volume_per_cation_site_A3": 33.6, "by_element": {"Lu": {"coordination": 6.4, "bond_A": 2.2, "bader_charge_e": 2.21}, "Zr": {"coordination": 6.4, "bond_A": 2.129, "bader_charge_e": 2.69}, "O": {"coordination": 3.3, "bond_A": 2.133, "bader_charge_e": -1.35}}, "mean_anion_shifts_from_fluorite_A": {"tetragonal_along_a": 0.289, "polar_along_c": -0.152, "antipolar_along_c": -0.124}, "mean_stress_in_the_plane_GPa": -6.2}, "gap_eV": {"r²SCAN+rVV10": 4.06, "HSE06": 5.21}}}, "with the layers changing roles": {"motion": "The spacer layers turn polar as the polar ones turn into spacers. Halfway is the Pbcn structure, or the tetragonal one where the antipolar shift vanishes.", "barrier_meV_per_formula_unit": {"r²SCAN+rVV10": 33.6, "r²SCAN": 32.2, "PBEsol": 33.0, "LDA": 31.0, "HSE06": 30.8, "r²SCAN+rVV10 in VASP": 33.2}, "polarisation_uC_per_cm2": {"r²SCAN+rVV10": 53.3, "r²SCAN": 51.2, "PBEsol": 53.7, "LDA": 55.3}, "steepest_slope_as_a_field_there_and_back_MV_per_cm": {"r²SCAN+rVV10": [8.7, 6.2], "r²SCAN": [7.2, 4.8], "PBEsol": [8.3, 5.8], "LDA": [11.4, 8.9]}, "reversed_state's_energy_meV_per_formula_unit": {"r²SCAN+rVV10": 16.8, "r²SCAN": 17.3, "PBEsol": 18.1, "LDA": 19.0}, "antipolar_shift_near_halfway_A": {"r²SCAN+rVV10": 0.0, "r²SCAN": 0.0, "PBEsol": 0.0, "LDA": 0.01}, "r²SCAN+rVV10": {"note": "A structure on the way lies below both polar states, so they're only metastable against it.", "polarisation_normal_to_the_film_uC_per_cm2": 31.7, "anions'_mean_travel_against_the_cations_A": 0.57, "effective_charge_of_an_anion_over_that_travel_e": -1.98, "images": {"charge_switched_uC_per_cm2": [0.0, 10.3, 21.5, 32.0, 41.0, 48.1, 51.1, 55.1, 62.6, 72.5, 84.0, 95.9, 106.6], "energy_meV_per_formula_unit": [0.0, 9.2, 19.0, 13.7, 2.4, -4.0, -4.6, -3.1, 6.6, 24.1, 33.7, 25.5, 16.8], "largest_force_left_eV_per_A": 0.04}}, "top": {"r²SCAN+rVV10": {"a_b_c_A": [5.224, 5.067, 5.08], "angles_deg": [88.0, 88.6, 88.3], "volume_per_cation_site_A3": 33.57, "by_element": {"Lu": {"coordination": 6.5, "bond_A": 2.216, "bader_charge_e": 2.21}, "Zr": {"coordination": 6.4, "bond_A": 2.126, "bader_charge_e": 2.69}, "O": {"coordination": 3.3, "bond_A": 2.132, "bader_charge_e": -1.35}}, "mean_anion_shifts_from_fluorite_A": {"tetragonal_along_a": 0.293, "polar_along_c": -0.16, "antipolar_along_c": 0.141}, "mean_stress_in_the_plane_GPa": -6.8}, "gap_eV": {"r²SCAN+rVV10": 4.02, "HSE06": 5.13}}}, "across the cation planes": {"motion": "The threefold oxygens go on through a plane of cations, by the Pbcm structure. That moves charge the opposite way to the other two routes.", "barrier_meV_per_formula_unit": {"r²SCAN+rVV10": 122.4, "r²SCAN": 135.5, "PBEsol": 127.4, "LDA": 120.2, "HSE06": 155.6, "r²SCAN+rVV10 in VASP": 122.0}, "polarisation_uC_per_cm2": {"r²SCAN+rVV10": 65.7, "r²SCAN": 67.0, "PBEsol": 65.8, "LDA": 67.0}, "steepest_slope_as_a_field_there_and_back_MV_per_cm": {"r²SCAN+rVV10": [14.1, 12.9], "r²SCAN": [15.1, 13.9], "PBEsol": [15.1, 13.8], "LDA": [15.8, 15.3]}, "reversed_state's_energy_meV_per_formula_unit": {"r²SCAN+rVV10": 6.8, "r²SCAN": 6.9, "PBEsol": 7.0, "LDA": 6.4}, "r²SCAN+rVV10": {"polarisation_normal_to_the_film_uC_per_cm2": 39.1, "anions'_mean_travel_against_the_cations_A": 0.694, "effective_charge_of_an_anion_over_that_travel_e": -2.0, "images": {"charge_switched_uC_per_cm2": [0.0, 7.3, 16.7, 29.3, 45.8, 65.1, 84.1, 101.1, 114.5, 124.0, 131.4], "energy_meV_per_formula_unit": [0.0, 6.1, 26.9, 63.7, 103.6, 122.5, 103.6, 63.3, 28.9, 11.3, 6.8], "largest_force_left_eV_per_A": 0.03}}, "top": {"r²SCAN+rVV10": {"a_b_c_A": [5.257, 4.997, 4.993], "angles_deg": [89.8, 89.1, 88.7], "volume_per_cation_site_A3": 32.77, "by_element": {"Lu": {"coordination": 6.0, "bond_A": 2.209, "bader_charge_e": 2.2}, "Zr": {"coordination": 6.1, "bond_A": 2.116, "bader_charge_e": 2.67}, "O": {"coordination": 3.1, "bond_A": 2.108, "bader_charge_e": -1.34}}, "mean_anion_shifts_from_fluorite_A": {"tetragonal_along_a": 0.367, "polar_along_c": 0.614, "antipolar_along_c": 0.615}, "mean_stress_in_the_plane_GPa": -5.4}, "gap_eV": {"r²SCAN+rVV10": 3.42, "HSE06": 4.52}}}}, "easiest_uniform_route": {"r²SCAN+rVV10": "by the tetragonal structure", "r²SCAN": "by the tetragonal structure", "PBEsol": "by the tetragonal structure", "LDA": "by the tetragonal structure", "HSE06": "by the tetragonal structure", "r²SCAN+rVV10 in VASP": "by the tetragonal structure"}, "lowest_free_path_found": {"search": "PET-MAD relaxed 14 paths, towards 3 reversed states. The one that was kept, by its r²SCAN+rVV10 top, began as the route by the tetragonal structure, taken as a moving front. It has 2 high summits in PET-MAD, of which r²SCAN+rVV10 refined 1.", "barrier_meV_per_formula_unit": {"r²SCAN+rVV10": 20.7, "r²SCAN": 20.6, "PBEsol": 19.8, "LDA": 15.1, "HSE06": 19.8, "r²SCAN+rVV10 in VASP": 20.6}, "note": "Its rows of oxygen are in step at its top, as at a saddle of uniform reversal, though a single atom can lead the motion there. That top is lower than the bands above found.", "r²SCAN+rVV10": {"barrier_eV_per_cell": 0.66, "rows_of_oxygen_at_the_top": {"under a fifth of the way": 0, "on their way": 6, "over four fifths of the way": 2}}, "top": {"r²SCAN+rVV10": {"a_b_c_A": [5.213, 5.075, 5.09], "angles_deg": [87.9, 88.6, 88.4], "volume_per_cation_site_A3": 33.61, "by_element": {"Lu": {"coordination": 6.3, "bond_A": 2.196, "bader_charge_e": 2.2}, "Zr": {"coordination": 6.5, "bond_A": 2.132, "bader_charge_e": 2.69}, "O": {"coordination": 3.3, "bond_A": 2.137, "bader_charge_e": -1.35}}, "mean_anion_shifts_from_fluorite_A": {"tetragonal_along_a": 0.287, "polar_along_c": -0.155, "antipolar_along_c": -0.122}, "mean_stress_in_the_plane_GPa": -5.6}, "gap_eV": {"r²SCAN+rVV10": 4.1, "HSE06": 5.26}}}, "changes": {"from": "ZrO2 with Lu on 6.25% of the cation sites and compensating vacancies on 1.56% of the O sites, as a (111) film at 0% biaxial strain", "the barrier to uniform reversal by the tetragonal structure, in meV per formula unit": {"r²SCAN+rVV10": -5.7, "r²SCAN": -5.9, "PBEsol": -6.5, "HSE06": -8.0, "methods_agree_on_the_sign": "yes"}, "the barrier to uniform reversal with the layers changing roles, in meV per formula unit": {"r²SCAN+rVV10": -0.6, "r²SCAN": -1.3, "PBEsol": -1.1, "LDA": -0.4, "HSE06": -2.5, "methods_agree_on_the_sign": "too close to tell"}, "the barrier to uniform reversal across the cation planes, in meV per formula unit": {"r²SCAN+rVV10": -16.1, "r²SCAN": -13.8, "PBEsol": -13.8, "LDA": -21.1, "HSE06": -12.8, "methods_agree_on_the_sign": "yes"}, "the barrier on the lowest free path found, in meV per formula unit": {"r²SCAN+rVV10": -7.3, "PBEsol": -8.1, "LDA": -8.5, "HSE06": -8.4, "methods_agree_on_the_sign": "yes", "note": "The two paths differ in kind, as only one has its rows in step at its top."}, "the polarisation that reverses by the tetragonal structure, in μC/cm²": {"r²SCAN+rVV10": 2.9, "r²SCAN": 2.9, "PBEsol": 2.6, "LDA": 1.8, "methods_agree_on_the_sign": "yes"}, "the polarisation that reverses across the cation planes, in μC/cm²": {"r²SCAN+rVV10": -0.6, "r²SCAN": -0.5, "PBEsol": -0.3, "LDA": 0.6, "methods_agree_on_the_sign": "no"}}, "r²SCAN+rVV10_structure_at_the_top_by_the_tetragonal_structure": {"cell_A": [[10.453, 0.192, 0.153], [0.115, 10.131, 0.153], [0.115, 0.192, 10.16]], "fractional_positions": {"Lu": "0.9869 0.0066 0.0286; 0.2530 0.5127 0.2869", "Zr": "0.9917 0.0063 0.5284; 0.0119 0.2459 0.2773; 0.0041 0.2484 0.7775; 0.9925 0.5064 0.0310; 0.9905 0.5043 0.5251; 0.0084 0.7485 0.2740; 0.0091 0.7437 0.7810; 0.2588 0.0075 0.2793; 0.2590 0.0023 0.7763; 0.2327 0.2343 0.0125; 0.2403 0.2493 0.5302; 0.2616 0.5079 0.7846; 0.2424 0.7487 0.0311; 0.2388 0.7449 0.5311; 0.4907 0.0060 0.0256; 0.4878 0.0031 0.5245; 0.5110 0.2396 0.2847; 0.5016 0.2475 0.7775; 0.5091 0.5118 0.0138; 0.4897 0.5048 0.5232; 0.5081 0.7411 0.2753; 0.5055 0.7492 0.7718; 0.7651 0.0103 0.2860; 0.7615 0.0113 0.7819; 0.7364 0.2491 0.0340; 0.7419 0.2485 0.5334; 0.7623 0.5087 0.2819; 0.7646 0.5129 0.7810; 0.7441 0.7564 0.0286; 0.7440 0.7514 0.5283", "O": "0.1391 0.1158 0.1487; 0.1096 0.1136 0.3971; 0.1427 0.1103 0.6455; 0.1139 0.1193 0.8961; 0.1097 0.3655 0.1284; 0.1581 0.3551 0.3831; 0.0809 0.3547 0.6241; 0.1586 0.3581 0.8689; 0.1394 0.6172 0.1446; 0.1070 0.6217 0.4034; 0.1439 0.6083 0.6505; 0.1129 0.6129 0.9004; 0.0921 0.8569 0.1303; 0.1695 0.8602 0.3781; 0.0823 0.8551 0.6267; 0.1656 0.8540 0.8734; 0.3872 0.1553 0.1450; 0.3582 0.1357 0.4006; 0.3940 0.1334 0.6510; 0.3577 0.1280 0.8949; 0.4144 0.3915 0.3714; 0.3356 0.3884 0.6336; 0.3986 0.3807 0.9077; 0.3958 0.6184 0.1479; 0.3623 0.6440 0.4042; 0.3942 0.6315 0.6531; 0.3647 0.6340 0.8995; 0.3339 0.8980 0.1210; 0.4228 0.9011 0.3645; 0.3347 0.8891 0.6225; 0.4155 0.8931 0.8733; 0.6381 0.1107 0.1552; 0.6145 0.1128 0.4088; 0.6405 0.1199 0.6579; 0.6053 0.1296 0.9071; 0.5702 0.3572 0.1279; 0.6672 0.3538 0.3724; 0.5818 0.3587 0.6263; 0.6539 0.3770 0.8833; 0.6478 0.6139 0.1449; 0.6094 0.6107 0.3966; 0.6443 0.6150 0.6468; 0.6162 0.6298 0.8953; 0.5787 0.8526 0.1201; 0.6673 0.8532 0.3691; 0.5846 0.8587 0.6225; 0.6599 0.8717 0.8792; 0.8849 0.1467 0.1566; 0.8616 0.1396 0.4052; 0.8942 0.1382 0.6519; 0.8520 0.1448 0.8997; 0.8342 0.3978 0.1218; 0.9168 0.3970 0.3721; 0.8316 0.3958 0.6265; 0.9155 0.3978 0.8758; 0.8950 0.6371 0.1532; 0.8569 0.6364 0.4023; 0.8954 0.6390 0.6518; 0.8615 0.6380 0.9039; 0.8305 0.8935 0.1308; 0.9195 0.8968 0.3749; 0.8277 0.9026 0.6177; 0.9114 0.8922 0.8689"}}, "notes_on_the_results": {"doubts": ["The free path reaches the same state as the route by the tetragonal structure over a lower top whose rows are also in step, so that band's barrier may be only an upper bound. The rest of the free path needn't be uniform, though."]}, "run_times": ["tighter r²SCAN+rVV10 relaxations of the phases in our DFT code, 5 runs (95 atoms): 48 to 254 s each on 8 vCPUs (AMD EPYC 9755, Intel Xeon).", "one route's r²SCAN+rVV10 relaxations and elastic bands in our DFT code, with starts and steps from PET-MAD, 3 runs (95 atoms): 745 to 1,662 s each on 8 vCPUs (AMD EPYC 9755).", "a search for paths with PET-MAD, and its r²SCAN+rVV10 saddles in our DFT code, 2 runs (95 atoms): 920 to 1,560 s each on 16 vCPUs (AMD EPYC 9755, Intel Xeon Platinum 8488C).", "r²SCAN+rVV10 single points in our DFT code, with a search for lower electronic states and Bader charges (95 atoms): 1,520 s on 8 vCPUs (AMD EPYC 9755).", "the phases, bands and saddle relaxed again in r²SCAN, in our DFT code, with steps from PET-MAD (95 atoms): 2,168 s on 8 vCPUs (AMD EPYC 9755).", "tighter r²SCAN relaxations of the phases in our DFT code (95 atoms): 184 s on 8 vCPUs (AMD EPYC 9755).", "r²SCAN single points in our DFT code, with a search for lower electronic states (95 atoms): 701 s on 8 vCPUs (AMD EPYC 9755).", "the phases, bands and saddle relaxed again in PBEsol, in our DFT code, with steps from PET-MAD (95 atoms): 1,137 s on 8 vCPUs (AMD EPYC 9755).", "tighter PBEsol relaxations of the phases in our DFT code (95 atoms): 175 s on 8 vCPUs (AMD EPYC 9755).", "PBEsol single points in our DFT code, with a search for lower electronic states (95 atoms): 214 s on 8 vCPUs (AMD EPYC 9755).", "the phases, bands and saddle relaxed again in LDA, in our DFT code, with steps from PET-MAD (95 atoms): 2,465 s on 8 vCPUs (AMD EPYC 9755).", "tighter LDA relaxations of the phases in our DFT code (95 atoms): 162 s on 8 vCPUs (AMD EPYC 9755).", "LDA single points in our DFT code, with a search for lower electronic states (95 atoms): 147 s on 8 vCPUs (AMD EPYC 9755).", "HSE06 single points in our DFT code, with a search for lower electronic states (95 atoms): 58 s on one H100.", "r²SCAN+rVV10 single points in our DFT code, with a search for lower electronic states and Berry phases (95 atoms): 1,766 s on 8 vCPUs (AMD EPYC 9755).", "r²SCAN single points in our DFT code, with a search for lower electronic states and Berry phases (95 atoms): 1,713 s on 8 vCPUs (AMD EPYC 9755).", "PBEsol single points in our DFT code, with a search for lower electronic states and Berry phases (95 atoms): 524 s on 8 vCPUs (AMD EPYC 9755).", "LDA single points in our DFT code, with a search for lower electronic states and Berry phases (95 atoms): 475 s on 8 vCPUs (AMD EPYC 9755)."]}